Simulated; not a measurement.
{"formula": "Mg6GeO8", "space_group": "Fm-3m", "property": "lattice thermal conductivity", "of": {"temperature_K": 600}, "method": {"name": "the phonons' Boltzmann equation with three-phonon, four-phonon and isotope scattering, and wave-like tunnelling between branches, on forces from r²SCAN", "program": "The DFT code, phono3py 4.13 and FourPhonon 1.3, with our own scripts for the force constants", "known_error": "In our test of r²SCAN near 300 K on 44 crystals that are bonded in three dimensions, it lay typically 13% above single crystals' measured values and 50% above polycrystals', and one in ten was off by a factor of 2."}, "notes": ["The crystal is taken as perfectly ordered, and any mixing of its elements on one kind of site, as in a solid solution, would usually lower the conductivity, and greatly if their masses differ widely.", "The conductivity is a mean over directions, for the perfect lattice as it is at 0 K, whether or not that survives to this temperature.", "The force constants were fitted to the forces in 42 randomly displaced supercells, with Born charges found by perturbation theory with r²SCAN.", "The strongest bonds set the cubic forces' share, which says little of a loosely held atom.", "The carriers' medians are weighted by the heat that each mode carries, and that of the free path needn't be the product of the other two. These medians follow whichever modes still carry the heat, so more scattering can raise them.", "Branches are counted from the lowest at each wavevector.", "The phonons' mesh has 729 wavevectors, and a listed mode's share of the heat is that of all its equivalent wavevectors together. The modes nearest Γ also stand for the longer waves that the mesh misses, so their shares, and those of the lowest frequencies, depend on the mesh.", "Tunnelling between branches is in the conductivity, and is left out of the shares of the heat and of the medians. Tunnelling isn't calculated again for any figure in grains, with one isotope or without four-phonon scattering.", "The grains' walls are taken to scatter every phonon.", "Wavevectors q are in the reciprocal axes of the conventional cell.", "The remaining notes are on the crystal's structure and ground state.", "The gap in r²SCAN is typically 20 to 30% too narrow, by our tests."], "structure": {"cell": {"a": 8.386}, "sites": [["Mg", "24d", 0, 0.25, 0.25], ["Ge", "4a", 0, 0, 0], ["O", "8c", 0.25, 0.25, 0.25], ["O", "24e", 0.2274, 0, 0]], "relaxed_in": "r²SCAN", "starting_structure": "a calculated one from the Alexandria database"}, "values": {"conductivity_W_per_m_K": 7.1, "isotopically_pure_conductivity_W_per_m_K": 7.2, "conductivity_in_100_nm_grains_W_per_m_K": 5.5, "lattice_thermal_diffusivity_mm2_per_s": 1.8, "isochoric_heat_capacity_MJ_per_m3_K": 3.86, "heat_carriers": {"median_free_path_nm": 19, "median_speed_km_per_s": 5.1, "median_lifetime_ps": 3.3, "percent_of_heat_capacity_that_carries_half_the_heat": 0.64}, "frequency_below_which_heat_is_carried_cm-1": {"50%": 110, "90%": 383}, "percent_of_heat_by_frequency_cm-1": {"0 to 100": 41, "100 to 150": 27, "150 to 200": 12, "200 to 250": 4, "250 to 300": 3, "300 to 350": 2, "350 to 400": 3, "400 to 450": 3, "450 to 500": 3, "over 500": 4}, "percent_of_heat_by_branch": {"1": 19, "2": 34, "3": 27, "4": 1, "5": 1, "6": 0, "7 to 45": 18}, "modes_that_carry_the_most_heat": [{"branch": 3, "at": "q = (1/9, 1/9, 1/9)", "equivalent_wavevectors": 8, "frequency_cm-1": 69, "speed_km_per_s": 8.9, "lifetime_ps": 15, "percent_of_heat": 10.6}, {"branch": 2, "at": "q = (2/9, 2/9, 0)", "equivalent_wavevectors": 12, "frequency_cm-1": 72, "speed_km_per_s": 5.7, "lifetime_ps": 15, "percent_of_heat": 5.1}, {"branch": 2, "at": "q = (2/9, 0, 0)", "equivalent_wavevectors": 6, "frequency_cm-1": 50, "speed_km_per_s": 5.6, "lifetime_ps": 26, "percent_of_heat": 5.0}, {"branch": 1, "at": "q = (2/9, 0, 0)", "equivalent_wavevectors": 6, "frequency_cm-1": 50, "speed_km_per_s": 5.6, "lifetime_ps": 26, "percent_of_heat": 5.0}, {"branch": 2, "at": "q = (4/9, 2/9, 0)", "equivalent_wavevectors": 24, "frequency_cm-1": 111, "speed_km_per_s": 5.3, "lifetime_ps": 7.0, "percent_of_heat": 3.4}, {"branch": 3, "at": "q = (1/3, 1/9, 1/9)", "equivalent_wavevectors": 24, "frequency_cm-1": 124, "speed_km_per_s": 7.9, "lifetime_ps": 2.7, "percent_of_heat": 3.2}, {"branch": 3, "at": "q = (2/9, 2/9, 0)", "equivalent_wavevectors": 12, "frequency_cm-1": 108, "speed_km_per_s": 8.1, "lifetime_ps": 4.5, "percent_of_heat": 3.0}, {"branch": 2, "at": "q = (1/3, 1/9, 1/9)", "equivalent_wavevectors": 24, "frequency_cm-1": 79, "speed_km_per_s": 5.1, "lifetime_ps": 5.3, "percent_of_heat": 2.6}], "heat_capacity_weighted_anharmonic_linewidth_percent_of_frequency": 2.7, "cubic_forces_at_classical_thermal_displacements_percent_of_harmonic": 19, "four_phonon_percent_of_heat_carrying_phonons_scattering": 7, "tunnelling_percent_of_conductivity": 12}, "ground_state": {"method": "r²SCAN", "program": "dft", "energy_above_hull_meV_per_atom": 11, "magnetic_order": "none"}, "notes_on_the_results": {"notes": ["The conductivity would be 8% higher without four-phonon scattering, and unchanged in the relaxation-time approximation.", "Our own correction for the longest sound waves, which phono3py's mesh samples poorly, gives 12% of the conductivity.", "A separate calculation of its harmonic spectrum, by frozen waves, found no imaginary mode at its own wavevectors."]}, "run_times": {"this_property": ["Drawing of randomly displaced supercells: 1 s on 4 vCPUs (AMD EPYC).", "r²SCAN single point, 28 runs: from 9 s (45 atoms, 4 k-points) to 24 s (75 atoms, 4 k-points) on 4 vCPUs, summing to 7.3 min.", "r²SCAN single point, 18 runs: from 6 s (60 atoms, 2×2×2 k-mesh) to 15 s (75 atoms, 12 k-points) on 16 vCPUs (AMD EPYC), summing to 3.0 min.", "r²SCAN DFPT permittivity and Born charges with their ground state (15 atoms, 4×4×4 k-mesh, 4×4×4 k-mesh for the density and further k-points of its own for the field's response): 17 s on 4 vCPUs (Intel Xeon).", "phono3py and FourPhonon, phonon Boltzmann transport with three-phonon scattering and randomly sampled four-phonon processes, after a fit of force constants to given forces (15 atoms, 729 three-phonon q-points): 87 s on 16 vCPUs (Intel Xeon).", "Together these used 1.7 vCPU-hours."]}}